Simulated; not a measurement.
{"formula": "TaFe2", "space_group": "P6_3/mmc", "property": "Raman spectrum", "method": {"name": "harmonic modes at Γ, from force constants by displacements in r²SCAN", "program": "The DFT code, with our own scripts for the modes and their symmetries", "known_error": "In our tests on 8 metals, half of 23 measured Raman lines were met within 2.1%, but three were 13 to 15% off."}, "notes": ["The lines' areas aren't calculated.", "Scattering by magnons is left out.", "The k-points can move a metal's low modes far: in our tests a denser mesh raised one by half in one metal, and made a large imaginary one real in another.", "The values leave out spin–orbit coupling.", "The remaining notes are on the crystal's structure and ground state.", "r²SCAN can give a metal moments that are too large, or that the real one lacks, and can choose the wrong order."], "caution": "Some of these results are doubtful; see the notes after them.", "values": {"lines_allowed_by_symmetry": 7, "strongest_line_cm-1": null, "strongest_line_percent_of_area": null, "strongest_line_efficiency_1e-9_per_cm_per_sr": null, "total_efficiency_1e-9_per_cm_per_sr": null, "lines": [{"frequency_cm-1": 128, "symmetry": "E2g", "kinetic_energy_and_motion": "Ta 66%, Fe 34%"}, {"frequency_cm-1": 128, "symmetry": "A1g", "kinetic_energy_and_motion": "Ta 100%"}, {"frequency_cm-1": 139, "symmetry": "E1g", "kinetic_energy_and_motion": "Ta 100%"}, {"frequency_cm-1": 165, "symmetry": "E2g", "kinetic_energy_and_motion": "Fe 66%, Ta 34%"}, {"frequency_cm-1": 222, "symmetry": "E1g", "kinetic_energy_and_motion": "Fe 100%"}, {"frequency_cm-1": 294, "symmetry": "E2g", "kinetic_energy_and_motion": "Fe 99%"}, {"frequency_cm-1": 377, "symmetry": "A1g", "kinetic_energy_and_motion": "Fe 100%"}], "optical_modes_by_where_symmetry_allows_them": {"Raman": "2A1g + 2E1g + 3E2g", "infrared": "2A2u + 3E1u", "neither Raman nor infrared": "A2g + 2B1g + B1u + 3B2u + 3E2u"}}, "structure": {"cell": {"a": 4.863, "c": 7.907}, "sites": [["Ta", "4f", "1/3", "2/3", 0.0578], ["Fe", "2a", 0, 0, 0], ["Fe", "6h", 0.8307, 0.6614, 0.25]], "relaxed_in": "r²SCAN", "starting_structure": "a calculated one from the Materials Project"}, "ground_state": {"method": "r²SCAN", "program": "dft", "energy_above_hull_meV_per_atom": 0, "magnetic_order": "ferromagnetic"}, "notes_on_the_results": {"notes": ["In r²SCAN the crystal has no gap, so any laser would be in resonance.", "A separate calculation of its harmonic spectrum, by frozen waves, found no imaginary mode at its own wavevectors."]}, "run_times": {"this_property": ["r²SCAN finite-difference Γ-point phonons with their ground state (12 atoms, 700 k-points, spin-polarised): 6.9 min on 16 vCPUs (AMD EPYC)."]}}